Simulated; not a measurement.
{"formula": "Ca3Sb4", "space_group": "Cmcm", "property": "optical response and colour of a metal", "method": {"name": "r²SCAN+rVV10", "program": "dft", "known_error": "In our tests on 21 metals, its reflectance near 633 nm missed the measured one by 4 percentage points in the median, but by 19 to 28 in copper, TiN and AuAl₂, and in an earlier test by 38 in VN."}, "notes": ["The spectrum is that of independent particles, without local fields or spin–orbit coupling. The free electrons' damping isn't calculated, but taken as 0.1 eV. The transitions between bands are smeared by 0.1 eV, and their lifetimes, which would smooth peaks and dips, are left out.", "A reflectance is a flat surface's at normal incidence, and the colour is that of its mirror reflection in daylight. They and ε are means over polarisations. The film is free-standing and has that mean ε, and the sunlight is AM1.5G. The sphere is far smaller than the wavelength, and a value for a range is a mean over photon energy.", "The lowest plasmon is taken as the first energy at which ε₁ rises through zero with an ε₂ under 2, or under 5 if that zero is sharp. The strongest peak of energy loss can lie far higher. Over 8 eV ε₁ often grazes zero, so the plasmon can be many eV wide, and another zero could have counted. Its energy hasn't been tested against measurement."], "values": {"unscreened_plasma_energy_of_free_electrons_eV": 2.0, "least_unscreened_plasma_energy_over_polarisations_eV": 1.36, "polarisation_of_plasmon_and_onset": "along a", "lowest_plasmon_eV": 13.98, "interband_onset_eV": null, "reflectance_percent": {"450 nm": 52, "550 nm": 53, "633 nm": 51, "650 nm": 50}, "permittivity_at_633_nm": {"ε1": 4.6, "ε2": 22}, "interband_ε2": {"0.5 eV": 35, "0.75 eV": 13, "1 eV": 13, "1.25 eV": 22, "1.5 eV": 23, "2 eV": 22, "3 eV": 13, "5 eV": 7.3}, "colour_CIELAB": {"L*": 77, "a*": 0, "b*": 0, "C*": 0}, "sunlight_absorbed_by_an_opaque_piece_percent": 49, "daylight_through_a_10_nm_film_percent": 26, "width_of_hyperbolic_range_eV": 0.2, "absorption_of_a_small_sphere_in_water_um2_per_um3": {"400 to 700 nm": 14, "700 to 1350 nm": 5.5}, "mean_interband_ε2_from_800_to_2500_nm": 19}, "structure": {"cell": {"a": 4.338, "b": 11.773, "c": 16.071}, "sites": [["Ca", "4c", 0, 0.0765, 0.25], ["Ca", "8f", 0, 0.3416, 0.0964], ["Sb", "4a", 0, 0, 0], ["Sb", "4c", 0, 0.8082, 0.25], ["Sb", "8f", 0, 0.366, 0.6087]], "relaxed_in": "r²SCAN+rVV10", "starting_structure": "a calculated one from the Alexandria database"}, "ground_state": {"method": "r²SCAN+rVV10", "program": "dft", "energy_above_hull_meV_per_atom": 56, "magnetic_order": "none"}, "notes_on_the_results": {"notes": ["The free electrons' plasma energy is 2.00 eV (2.4 along a, 1.4 along b and 2.0 along c). The plasmon is given for light polarised along a, where the crystal conducts best. That polarisation's ε₁ first rises through zero at 1.12 eV, but with an ε₂ of 6.5 that is too damped to count as a plasmon. The lowest zero that is sharp, or has little loss, is the plasmon at 13.98 eV.", "Up to 8 eV, the mean ε₂ of the transitions between bands has a local peak of 25 at 1.4 eV. For light polarised along a, the ε₂ of the transitions between bands is already over 1 at 0.3 eV, the lowest energy that is looked at, so no onset is given. A clear window, in which it stays under 1 just above the plasmon, is looked for only where the plasmon lies under 5 eV.", "At 633 nm, by axis, ε is 9.5 + 7.5i along a, 7.2 + 33i along b and −3.0 + 26i along c. Depending on the polarisation, it reflects 33% along a, 59% along b and 60% along c, a contrast of 27 points.", "The absorption of a small sphere of it in water has no strong, clear peak between 0.5 and 5 eV, but rises to 69 μm² per μm³ by 5 eV. The sphere's plasmon needs ε₁ near −3.5 and a small ε₂.", "From 0.66 eV to 0.86 eV the crystal is hyperbolic: ε₁ is negative for one polarisation and positive for another, and in both larger in size than ε₂. The loss matters least at 0.74 eV, where ε is −17 + 9.8i along a, 17 + 9.4i along b and 3.5 + 23i along c. Its lower end is set by the positive ε₁, and just beyond it ε is 13 + 13i along b. Its upper end is set by the negative ε₁, and just beyond it ε is −7.7 + 8.0i along a."]}, "run_times": {"this_property": ["r²SCAN+rVV10 single point with independent-particle optics (14 atoms, 160 k-points, 40-point k-mesh for the optics, 233 bands, k·p interpolation between the k-points): 33 s on 16 vCPUs (AMD EPYC)."]}}